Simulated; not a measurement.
{"formula": "Hg2BeTe3", "space_group": "Cmc2_1", "property": "self-trapping of a carrier as a small polaron", "of": {"carrier": "electron"}, "method": {"name": "r²SCAN+rVV10 supercell at one k-point, searched from several distortions in PBEsol, with the carrier's self-interaction avoided by taking its energy from an orbital of the distorted, neutral cell and its forces from a run with a twentieth of it", "program": "VASP 6.6.1, with our DFT code for the permittivities", "known_error": "In 34 cases in oxides and halides, of which only three were free holes, it agreed with measurement on whether a carrier traps itself."}, "notes": ["A starting distortion around a single atom was calculated for Hg, and for no other element.", "The values leave out spin–orbit coupling.", "The remaining notes are on the crystal's structure and ground state.", "Without spin–orbit coupling, a narrow gap in r²SCAN+rVV10 of a compound of Sb, Te, Hg or Tl can be too wide as well as too narrow.", "With spin–orbit coupling a gap in r²SCAN+rVV10 is usually too narrow, so it needn't be nearer the real one than the gap without."], "structure": {"cell": {"a": 13.102, "b": 7.596, "c": 7.195}, "sites": [["Hg", "8b", 0.1584, 0.1696, 0], ["Be", "4a", 0, 0.3459, 0.494], ["Te", "4a", 0, 0.3686, 0.8377], ["Te", "8b", 0.1506, 0.1866, 0.391]], "relaxed_in": "r²SCAN+rVV10", "starting_structure": "a calculated one from the Open Quantum Materials Database"}, "values": {"trapping_energy_eV": 0.0}, "ground_state": {"method": "r²SCAN+rVV10", "program": "our DFT code", "energy_above_hull_meV_per_atom": 13, "magnetic_order": "none"}, "notes_on_the_results": {"notes": ["The supercell has 48 atoms, and its images lie 10.5 Å apart. In that cell, at one mean-value k-point, away from Γ, VASP relaxed two starting distortions with PBEsol, in which none bound the electron, and then the likeliest of them with r²SCAN+rVV10. In r²SCAN+rVV10, at that k-point, the undistorted cell's lowest empty orbital is 46% on Te, 46% on Hg and 7% on Be, counting only what lies within spheres about the atoms, which would miss much of it if it is s-like.", "No self-trapped electron was found. From the likeliest starting structure it spread too far to count as localised in both functionals, even when the forces that it exerts on the atoms were artificially increased. So the trapping energy is given as 0. A large polaron, wider than the cell, isn't ruled out."]}, "run_times": {"this_property": ["Our DFT code, r²SCAN single point, 2 runs (12 atoms): 13 s (36 k-points) and 36 s (120 k-points) on 4 vCPUs (AMD EPYC).", "Our DFT code, r²SCAN single point with band energies (12 atoms, 72 k-points, bands at 76 k-points): 22 s on 16 vCPUs (Intel Xeon).", "Our DFT code, r²SCAN single point with band energies (12 atoms, 72 k-points, bands at 4 k-points): 22 s on 4 vCPUs (AMD EPYC).", "Our DFT code, r²SCAN DFPT Γ-point phonons, permittivity and Born charges with their ground state (12 atoms, 72 k-points, further k-points of its own for the field's response): 1.9 min on 16 vCPUs (AMD EPYC)."]}}